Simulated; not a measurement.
{"formula": "Ba2H3Br", "space_group": "P-3m1", "property": "refractive index and optical absorption", "method": {"name": "r²SCAN by independent particles, moved to HSE06's gap, without excitons, local fields, phonons or spin–orbit coupling", "program": "dft", "known_error": "In our tests on 54 crystals with direct gaps over 1.2 eV, it missed the refractive index measured below the gap by 3% on average, while Abbe numbers were about a quarter too high, and absorption near the edge was often only half the measured."}, "notes": ["The onsets share the error of HSE06's gap. In our tests on 150 semiconductors to which it gave 1 to 4 eV, HSE06 missed the measured gap by 0.3 eV on average, and was up to about 1 eV too narrow in ionic ones.", "The remaining notes are on the crystal's structure and ground state.", "The gap in r²SCAN is typically 20 to 30% too narrow, by our tests."], "structure": {"cell": {"a": 4.457, "c": 7.623}, "sites": [["Ba", "2d", "1/3", "2/3", 0.1967], ["H", "1a", 0, 0, 0], ["H", "2d", "1/3", "2/3", 0.8481], ["Br", "1b", 0, 0, 0.5]], "relaxed_in": "r²SCAN", "starting_structure": "a measured one from the Crystallography Open Database"}, "values": {"refractive_index_at_long_wavelengths": 1.97, "electronic_permittivity": 3.88, "refractive_index_at_589_nm": 2.05, "refractive_index_at_589_nm_by_polarisation": {"across c": 2.07, "along c": 1.99}, "birefringence_at_long_wavelengths": 0.057, "birefringence_at_589_nm": 0.079, "abbe_number": 16, "onset_of_direct_absorption_at_1_per_μm_eV": 3.52, "onset_above_band_gap_eV": 0.42, "onset_of_direct_absorption_at_10_per_μm_eV": 3.81, "direct_absorption_at_589_nm_per_μm": 0, "efficiency_of_an_ideal_solar_cell_0.5_μm_thick_by_direct_absorption_percent": 1.1}, "ground_state": {"method": "r²SCAN", "program": "dft", "energy_above_hull_meV_per_atom": 0, "magnetic_order": "none"}, "notes_on_the_results": {"notes": ["Every transition is moved up by 0.37 eV, which makes the least direct gap 3.44 eV, as in HSE06. The band gap in HSE06 is 3.09 eV, and without phonons nothing is absorbed between the two.", "The transition across r²SCAN's least direct gap, at A, is weak: its Kane energy 2|p|²/m is 0.44 eV, as a mean over polarisations (0.00 across c and 1.3 along c). The first transition at that point whose mean Kane energy is 1 eV or more lies 0.09 eV higher.", "The polarisations' onsets lie close together: their spread, from where one reaches 1 per μm to where all do, is 0.02 eV.", "Up to 10 eV, the mean ε₂, smoothed, has peaks of 4.5 at 6.3 eV, 4.4 at 7.0 eV and 5.2 at 8.2 eV.", "Sunlight (AM1.5G) offers 1.4 mA/cm² above the band gap of 3.09 eV, of which a film 500 nm thick on a mirror, with no reflection at its front, absorbs 0.4 by direct transitions. With only the radiative loss of a perfect absorber with that gap, a film's efficiency would be 1.1%. With so indirect a gap a real film also absorbs with a phonon's help, as silicon does, and could be far more efficient."]}, "run_times": {"this_property": ["HSE06 single point with band energies (6 atoms, 75 k-points, bands at 3 k-points): 9 s on 16 vCPUs (AMD EPYC).", "r²SCAN single point with independent-particle optics, 2 runs (6 atoms, 196 k-points): 6 s (1 k-point for the optics, 22 empty bands) and 2.5 min (36 empty bands) on 4 vCPUs (AMD EPYC).", "Together these used 13 vCPU-minutes."]}}